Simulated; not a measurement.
{"property": "binding of a point defect to a dislocation", "host": "ZnSe", "host_structure": "zinc-blende", "dislocation": "30° Shockley partial", "burgers_vector": "1/6⟨112⟩, 2.31 Å long", "line": "⟨110⟩", "glide_plane": "{111}", "core": "Se core", "form": "a bonding that the learned potential proposed", "defect": "interstitial Cl", "series": ["Interstitials at the 30° Shockley partial (Se core) in ZnSe, by defect", "Interstitial Cl at the dislocations of ZnSe, by dislocation"], "definition": "The defect's energy in the perfect crystal less that at its best place found at the core, each over the same cell without it, so that a positive value means attraction. The defect is defined by the atoms added and removed, and may take any shape. The main value has the Fermi level at the middle of each method's own gap, and on each side the charge that HSE06 makes stable there, among those found. The cores' own bands keep their filling.", "cell": "A periodic cell of 576 atoms, 16.0 Å long along the line, has two straight dislocations of opposite sign, joined by a ribbon of intrinsic stacking fault. Each lies 19 Å from the nearest other, and the cell was strained to cancel its mean stress, except along the line. The two cores are chemically unlike, and can carry opposite charges, which shifts each one's electrostatic potential. One dislocation takes the defect.", "method": "Plane-wave PAW DFT in our DFT code, at 0 K, with no vibrations or spin–orbit coupling. Every run has a cutoff of 330 eV (the middle of its fade, and below the program's default for many elements), with our DFT code's larger frozen core for Se, and Gaussian smearing of 0.01 eV. r²SCAN relaxed the structures, at its own lattice. The values in HSE06 and a dielectric-dependent r²SCAN hybrid (15.6% exact exchange, which is 1/ε∞ in r²SCAN) are single points on those. Each supercell's energy follows our DFT code's search for lower electronic states, magnetic ones included. The reference is a perfect supercell of 576 atoms with the same length along the line. Forces are under 0.02 eV/Å, at the k-point (¼, ¼, ¼). Charged cells have Kumagai and Oba's correction, with r²SCAN's static permittivity (a mean of 9.5), and the two cells are aligned by the potential at the atoms farthest from the cores. A charge counts only where our own test finds its carriers bound to the defect, and not spread through the cell or along a core. A carrier that only a hybrid's own relaxation would trap is missed.", "search": "At the core the learned potential PET-MAD made 96 relaxations, from unlike hollows and other places and from random leaps. At each charge of the main search another learned potential relaxed 76 starts. DFT relaxed 21 structures: the lowest of those, and at other charges its own lowest and some with a bond opened. The perfect crystal was searched likewise, with 15 in DFT.", "known_errors": "This kind of calculation missed its small check against measurements. In Si, r²SCAN binds neutral O 44% and neutral B 90% more strongly than measured, and neutral Au 53% more weakly, though measurements average over sites. A weaker check of sites, mostly against images of nitride alloys, passed with 9 of 10: in eight cases in GaN, AlN and diamond (four from one experiment) r²SCAN puts the solute on the observed side of the core, as its size alone would, and in GaN it picks the dislocation that gathers more Al, but not the one that gathers more Mg. Binding energies in other hosts, and the charge levels, are unchecked. In 15 repeats, a cell with 1.8 times the atoms changed r²SCAN's binding by 0.025 eV (3%) on average, and by up to 0.08 eV (20%) for a charged dopant in GaAs. In 5, a longer line changed it by 0.016 eV (1%) on average. In 29 random cases, two searches from different seeds, one twice as wide and neither with exchanges of atoms, gave main values within 0.05 eV in 25. For a vacancy and an interstitial in SiC they differed by 0.6 and 0.7 eV (19 and 66%). In 6 cases the energy at some charge differed by over 0.1 eV, so the other charges and the levels are less sure. On 67 bindings in 14 semiconductors, r²SCAN in VASP differed by 0.024 eV (2%) on average, and at most by 0.18 eV (43%), for Cu in InP. That leaves out five in which VASP ended in another spin state, and those in which it gave no value. In 58 tests of r²SCAN, PBEsol and RPBE on small cells, these settings gave forces within 0.5% of those at 600 eV with the default cores.", "doubts": ["A charged defect's binding here includes the electrostatic potential of a charged line, which depends on the distance to the other core, and in a real crystal on its screening."], "charge": {"at_the_core": 1, "in_the_perfect_crystal": 1}, "binding_energy_eV": {"r²SCAN": 2.53, "HSE06": 2.59, "dielectric-dependent r²SCAN hybrid": 2.57}, "agreement": "All find attraction. They span 0.06 eV, or 2% of their mean size.", "by_charge": {"+3": {"r²SCAN at the core": "2 Zn + 2 Se at 2.58–2.94 Å, 0.0 μB, but not stable while the clean core is neutral, so the core itself may hold these carriers", "r²SCAN in the perfect crystal": "leaves holes in a band"}, "+2": {"r²SCAN at the core": "1 Zn + 1 Se at 2.34–2.69 Å, 1.0 μB, but not stable while the clean core is neutral, so the core itself may hold these carriers", "r²SCAN in the perfect crystal": "not calculated"}, "+1": {"r²SCAN at the core": "2 Zn + 1 Se at 2.32–2.88 Å, 0.0 μB", "r²SCAN in the perfect crystal": "3 Zn + 1 Se at 2.41–2.76 Å, 0.0 μB", "binding_eV": {"r²SCAN": 2.53, "HSE06": 2.59}}, "0": {"r²SCAN at the core": "3 Zn at 2.49–2.64 Å, 1.0 μB, and metastable, as freeing carriers to a band gains 0.14 eV", "r²SCAN in the perfect crystal": "2 Zn + 1 Se at 2.26–2.63 Å, 1.0 μB"}, "−1": {"r²SCAN at the core": "3 Zn at 2.42–2.52 Å, 0.0 μB", "r²SCAN in the perfect crystal": "4 Zn at 2.42 Å, 0.0 μB", "binding_eV": {"r²SCAN": 0.68, "HSE06": 0.62}}}, "charge_levels": {"about": "Transitions between the charges that count, in eV above the perfect crystal's valence edge, so with no shallow, hydrogen-like ones. HSE06 has only the charges that r²SCAN makes stable, or nearly so, in or near its gap, at the core or in the crystal. The core's are given only within the window in which the clean core stays neutral, as judged by the clean array's bands and by opening or forming a bond to trap two carriers, with like trials of one. Here it's narrowed by a deeper trap, which separate runs found by relaxing a guest's charged form without the guest.", "r²SCAN": {"crystal's_gap": 1.88, "in_the_perfect_crystal": {"+1/−1": 0.96}, "window": [0.73, 1.77], "at_the_core": "none found", "binding_eV_with_the_Fermi_level_at_the_window's_ends": [2.53, 0.9]}, "HSE06": {"crystal's_gap": 2.42, "in_the_perfect_crystal": {"+1/−1": 1.35}, "window": [1.09, 2.31], "at_the_core": "none found", "binding_eV_with_the_Fermi_level_at_the_window's_ends": [2.59, 0.68]}}, "by_place": {"about": "r²SCAN's binding at each unlike place that it relaxed, with the charge −1 there and in the perfect crystal. It leaves out 3 where the defect didn't hold that charge or the other dislocation changed, which may be lower.", "columns": ["x from the core's middle (Å)", "y", "the clean site's volume (% over the crystal's)", "nearest atoms", "binding (eV)"], "rows": [[-2.0, 1.2, 0.9, "3 Zn at 2.42–2.52 Å", 0.68], [-2.0, 1.3, 2.5, "3 Zn at 2.41–2.55 Å", 0.67]]}, "structures_in_r²SCAN": {"about": "Of the main states. Atoms are given in Å from the guest, with z along the line, and at the core y normal to {111}. The crystal's nearest neighbours are 2.45 Å apart. An interstitial's clean site is the six nearest atoms of the clean cell. A Löwdin charge depends on its basis, and suits only a comparison of the two places.", "clean_core": {"period_ang": 8.01, "in_8.01_ang_of_line": {"rings_of_3_4_5_or_7_atoms": {"4": 1}, "atoms_without_their_four_usual_neighbours": {"Se bonded to 3 Zn": 2}}, "shortest_and_longest_bonds_ang": {"Zn–Se": [2.36, 2.58]}, "least_and_greatest_bond_angle_deg": [85, 134]}, "at_the_core": {"ang_from_the_core's_middle": 2.2, "side": "level with its middle", "clean_site's_Voronoi_volume_percent_over_the_crystal's": 0.3, "electron's_potential_energy_at_the_clean_site_over_the_far_atoms'_eV": 0.67, "nearest_atoms": "2 Zn + 1 Se at 2.32–2.88 Å", "host_atoms_that_moved_over_0.3_bonds": 2, "Lowdin_charge_e": -0.58, "moment_added_to_the_cell_muB": 0.0, "charge_correction_eV": 0.08, "atoms": ["Cl 0.00 0.00 0.00", "Zn -1.99 0.85 -0.83", "Se 0.31 -0.14 -2.72", "Zn 0.30 -2.41 -1.54", "Zn 2.30 0.76 2.04", "Se 0.33 -0.03 3.27", "Zn 2.49 0.75 -2.10", "Se -3.17 0.01 1.14", "Se 3.50 -0.02 0.04", "Se 1.35 -3.21 0.58", "Zn 0.30 -2.41 2.72", "Se -1.57 3.27 -0.65", "Zn -1.90 0.85 3.09", "Se -2.00 -3.25 -1.15", "Zn 0.84 3.94 -0.39", "Zn -3.14 -2.43 0.89", "Se 2.05 3.21 1.66", "Se -3.08 0.01 -2.91"]}, "in_the_perfect_crystal": {"nearest_atoms": "3 Zn + 1 Se at 2.41–2.76 Å", "host_atoms_that_moved_over_0.3_bonds": 2, "Lowdin_charge_e": -0.59, "moment_added_to_the_cell_muB": 0.0, "charge_correction_eV": 0.07, "atoms": ["Cl 0.00 0.00 0.00", "Zn -1.20 0.24 2.07", "Zn -1.09 0.13 -2.33", "Zn 2.58 0.12 -0.23", "Se 0.75 -2.34 -1.27", "Se -1.09 2.64 1.90", "Se -1.05 2.57 -2.20", "Se 2.44 2.55 -0.19", "Zn -0.21 -3.66 0.36", "Se 0.10 -0.77 3.84", "Se -3.39 -0.77 1.86", "Zn 1.27 3.35 1.83", "Se -3.33 -0.77 -2.13", "Zn -2.22 3.36 -0.17", "Se 3.53 -0.78 1.81", "Zn 1.28 3.36 -2.20", "Se 0.13 -0.72 -4.26", "Se 3.66 -0.73 -2.25"]}}, "run_times": ["r²SCAN relaxation of the host alone in the dipole's cell, with a search for lower electronic states, in our DFT code (576 atoms): 45 s on one H100.", "a search of a defect's sites and shapes, with the learned potential PET-MAD, 2 runs (576 atoms): 228 to 536 s each on 16 vCPUs (AMD EPYC, Intel Xeon).", "r²SCAN relaxation of the defect in the dipole's cell, with a search for lower electronic states, in our DFT code, 21 runs (577 atoms): 44 to 244 s each on one H100.", "relaxations with a learned potential, and not DFT, 11 runs (577 atoms): 8 to 33 s each on one shared H100.", "r²SCAN relaxation of the host after the guest has left, in the dipole's cell, with a search for lower electronic states, in our DFT code, 11 runs (576 atoms): 44 to 81 s each on one H100.", "HSE06 single point of the defect in the dipole's cell, with a search for lower electronic states, in our DFT code, 4 runs (577 atoms): 100 to 109 s each on one H100.", "HSE06 single point of the host alone in the dipole's cell, with a search for lower electronic states, in our DFT code (576 atoms): 102 s on one H100.", "r²SCAN relaxation of carriers that the clean core traps, in the dipole's cell, with a search for lower electronic states, in our DFT code, 7 runs (576 atoms): 47 to 299 s each on one H100.", "HSE06 single point of carriers that the clean core traps, in the dipole's cell, with a search for lower electronic states, in our DFT code, 3 runs (576 atoms): 99 to 110 s each on one H100.", "dielectric-dependent r²SCAN hybrid single point of the defect in the dipole's cell, with a search for lower electronic states, in our DFT code (577 atoms): 143 s on one H100.", "dielectric-dependent r²SCAN hybrid single point of the host alone in the dipole's cell, with a search for lower electronic states, in our DFT code (576 atoms): 134 s on one H100.", "r²SCAN relaxation of the host alone in the perfect supercell, with a search for lower electronic states, in our DFT code (576 atoms): 46 s on one H100.", "r²SCAN relaxation of the defect in the perfect supercell, with a search for lower electronic states, in our DFT code, 15 runs (577 atoms): 43 to 156 s each on one H100.", "HSE06 single point of the defect in the perfect supercell, with a search for lower electronic states, in our DFT code, 2 runs (577 atoms): 98 to 99 s each on one H100.", "HSE06 single point of the host alone in the perfect supercell, with a search for lower electronic states, in our DFT code (576 atoms): 96 s on one H100.", "dielectric-dependent r²SCAN hybrid single point of the defect in the perfect supercell, with a search for lower electronic states, in our DFT code (577 atoms): 138 s on one H100.", "dielectric-dependent r²SCAN hybrid single point of the host alone in the perfect supercell, with a search for lower electronic states, in our DFT code (576 atoms): 143 s on one H100."]}